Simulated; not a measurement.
{"formula": "La3Co7Zn2", "space_group": "R-3m", "property": "relaxed structure and formation energy", "method": {"name": "r²SCAN", "program": "dft", "known_error": "On magnetic metals in our tests, it missed measured formation enthalpies by 0.08 eV per atom and volumes by 2% on average. Its competing phases and elements may have used any of our builds. Put on one zero, their energies agreed within 0.13 meV per atom in nine of ten, but about one magnetic run in fifty ended in another state."}, "notes": ["A learned potential took the relaxation's first steps, and DFT finished it. No distortion of lower symmetry was looked for, except any that an order of spins or orbitals brings, so the crystal may be unstable against one.", "The hull is built from a list of measured and predicted phases of these elements, in the same method. Most of those were relaxed by a learned potential and then loosely by DFT, which in a few left the potential's cell as it was.", "In our tests the cohesive energies of 22 transition metals missed by 0.4 eV per atom on average, and a compound carries its elements' errors in proportion.", "The states at the Fermi level are averaged over about 0.1 eV.", "A label such as La1 counts that element's sites, in the structure's order.", "The formation energy is relative to double hcp La, ferromagnetic fcc Co (lower in r²SCAN than its usual form) and hcp Zn.", "Our list of phases has no other structure of this formula, so none was compared.", "r²SCAN puts the magnetic metals Cr, Fe and Co too low in energy beside many of their compounds, so one that has been made can seem unstable, most of all where that element is among its competing phases. In our tests, the formation energies of CoSb, Co₂P, Zr₂Co, HfCo₂, FeGe, FeSi and Cr₃Si lay about 0.1 to 0.2 eV per atom above measured ones, but those of Pt's alloys with Cr or Fe (CrPt₃, FePt, FePt₃ and Fe₃Pt) lay about as far below.", "r²SCAN can give a metal moments that are too large, or that the real one lacks, and can choose the wrong order."], "caution": "Some of these results are doubtful; see the notes after them.", "structure": {"cell": {"a": 5.073, "c": 26.55}, "sites": [["La", "3a", 0, 0, 0], ["La", "6c", 0, 0, 0.1395], ["Co", "3b", 0, 0, 0.5], ["Co", "18h", 0.1643, 0.8357, 0.4129], ["Zn", "6c", 0, 0, 0.3321]], "relaxed_in": "r²SCAN", "before_relaxation": {"source": "a calculated one from the Alexandria database", "space_group": "R-3m", "cell": {"a": 5.158, "c": 25.002}, "sites": [["La", "3a", 0, 0, 0], ["La", "6c", 0, 0, 0.1389], ["Co", "3b", 0, 0, 0.5], ["Co", "18h", 0.1648, 0.8352, 0.4154], ["Zn", "6c", 0, 0, 0.3328]]}}, "values": {"formation_energy_eV_per_atom": -0.022, "energy_above_hull_meV_per_atom": 108, "cohesive_energy_eV_per_atom": 4.01, "band_gap_eV": 0.0, "states_at_fermi_level_per_eV_per_atom": 0.61, "unenhanced_sommerfeld_coefficient_mJ_per_K2_per_mol_of_atoms": 1.45, "density_g_per_cm3": 8.08, "volume_Å3_per_atom": 16.44, "magnetic_order": "antiferromagnetic", "kind_of_order_is_decided_in_this_method": true, "net_moment_μB_per_formula_unit": 0.0, "dimensions_of_bonding": 3, "is_polar": false, "nearest_neighbours_Å": {"Co–Co": 2.5, "Co–Zn": 2.56, "La–Zn": 2.93, "La–Co": 3.0}, "neighbours": {"La1": "6 Zn at 2.93 Å, 12 Co at 3.30 Å and 2 La at 3.70 Å", "La2": "12 Co (6 at 3.00, 3 at 3.02 and 3 at 3.38 Å) and 4 La (3 at 3.26 and 1 at 3.70 Å)", "Co1": "6 Co at 2.73 Å and 6 La at 3.02 Å [icosahedron]", "Co2": "5 Co (2 at 2.50, 2 at 2.57 and 1 at 2.73 Å), 2 Zn at 2.56 and 2.59 Å and 5 La (2 at 3.00, 2 at 3.30 and 1 at 3.38 Å) [icosahedron]", "Zn": "6 Co (3 at 2.56 and 3 at 2.59 Å), 3 La at 2.93 Å and 3 Zn at 2.93 Å"}, "lowest_mixture_of_other_formulas": [{"formula": "LaCo2Zn", "space_group": "Pmma", "share_of_atoms": 0.667, "formation_energy_eV_per_atom": -0.177, "structure_is_from": "Alexandria"}, {"formula": "LaCo3", "space_group": "R-3m", "share_of_atoms": 0.333, "formation_energy_eV_per_atom": -0.036, "structure_is_from": "Alexandria"}], "energy_above_that_mixture_meV_per_atom": 108}, "notes_on_the_results": {"notes": ["In its magnetic order, a distortion shifts atoms by up to 0.04 Å, which is averaged out in the structure that is given."]}, "run_times": {"relaxation_and_ground_state": ["The learned potential PET-OMat, first guess at the structure, which DFT may not use (12 atoms): 9 s on 4 vCPUs (AMD EPYC).", "r²SCAN single point, 4 runs (12 atoms): from 22 s (256 k-points, light settings) to 39 s (256 k-points, spin-polarised, light settings) on 4 vCPUs (Intel Xeon), summing to 2.0 min.", "r²SCAN single point, 14 runs (spin-polarised): from 10 s (12 atoms, 256 k-points, light settings) to 67 s (24 atoms, 256 k-points) on 16 vCPUs, summing to 8.6 min.", "r²SCAN relaxation, 5 runs (spin-polarised): from 20 s (12 atoms, 242 k-points, 4 steps) to 3.5 min (12 atoms, 242 k-points, 15 steps) on 16 vCPUs (Intel Xeon), summing to 6.5 min.", "r²SCAN single point with band energies (24 atoms, 256 k-points, bands at 88 k-points, spin-polarised): 3.2 min on 16 vCPUs (Intel Xeon).", "Together these used 5.0 vCPU-hours."]}}